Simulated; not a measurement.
{"formula": "Zr4AlC2P", "space_group": "P-6m2", "property": "electric field gradients and quadrupole couplings", "method": {"name": "r²SCAN", "program": "dft", "known_error": "In our tests on 74 crystals, 83 quadrupole couplings of various elements lay typically 10% from the measured ones, and within 25% four times in five, though small ones can be far off."}, "notes": ["The gradients are for atoms at rest. Vzz is the tensor's principal value of largest size. A coupling is the size of eQVzz/h, for the isotope's tabulated quadrupole moment Q (Stone, IAEA, INDC(NDS)-0833, 2021). A site's number counts its element's sites in the structure's order.", "At Zr1, Zr2, C and P, a coarser mesh of k-points may change the gradient by up to a quarter, or by 0.04 × 10²¹ V/m² where it is small."], "structure": {"cell": {"a": 3.398, "c": 13.309}, "sites": [["Zr", "2g", 0, 0, 0.3654], ["Zr", "2h", "1/3", "2/3", 0.174], ["Al", "1a", 0, 0, 0], ["C", "2i", "2/3", "1/3", 0.2675], ["P", "1d", "1/3", "2/3", 0.5]], "relaxed_in": "r²SCAN", "starting_structure": "a calculated one from the Open Quantum Materials Database"}, "values": {"sites": {"Zr1": {"Vzz_1e21_V_per_m2": -1.87, "asymmetry": 0.0, "isotope": "91Zr", "quadrupole_coupling_size_MHz": 7.96, "highest_NQR_line_MHz": 2.39}, "Zr2": {"Vzz_1e21_V_per_m2": 3.06, "asymmetry": 0.0, "isotope": "91Zr", "quadrupole_coupling_size_MHz": 13.0, "highest_NQR_line_MHz": 3.9}, "Al": {"Vzz_1e21_V_per_m2": -5.33, "asymmetry": 0.0, "Vzz_axis": "along c", "isotope": "27Al", "quadrupole_coupling_size_MHz": 18.9, "highest_NQR_line_MHz": 5.67}, "C": {"Vzz_1e21_V_per_m2": 0.22, "asymmetry": 0.0}, "P": {"Vzz_1e21_V_per_m2": -0.76, "asymmetry": 0.0}}}, "ground_state": {"method": "r²SCAN", "program": "dft", "energy_above_hull_meV_per_atom": 75, "magnetic_order": "none"}, "notes_on_the_results": {"notes": ["By Löwdin's projections, Al's p orbital along the axis of Vzz holds 1.05 electrons, and the two across it 0.65 each on average. These counts move charge from anions to cations, so they compare only between sites with like neighbours, and to about 0.03 electron. In our tests such counts followed large changes of a gradient, but not always those of about 10%."]}, "run_times": {"this_property": ["r²SCAN single point with electric field gradients (8 atoms, 4,032 k-points): 16 s on 16 vCPUs (Intel Xeon).", "r²SCAN single point with electric field gradients (8 atoms, 1,805 k-points): 53 s on 4 vCPUs (Intel Xeon).", "r²SCAN single point (8 atoms, 900 k-points): 24 s on 4 vCPUs (Intel Xeon).", "Together these used 9.4 vCPU-minutes."]}}